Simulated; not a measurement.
{"formula": "C34H22F4", "space_group": "P-1", "property": "Bader charges", "method": {"name": "r²SCAN+rVV10, with Bader's analysis of the density", "program": "our DFT code", "known_error": "In our tests on over 100 crystals, our DFT code's and VASP's mean charges of an element differed by 0.01 e in the median, and by about 0.3 e at most, in perchlorates, where our DFT code's match a calculation with all the electrons."}, "notes": ["Sites are numbered by element in the order of the structure's list, and are given only where an element's atoms differ by 0.05 e or more.", "A Bader charge is not an oxidation state: in a salt it's usually smaller, and in an alloy it also counts how the atoms share the space.", "Our own script averages the atoms' charges, and gives any maximum of the density on a bond between two like atoms of a non-metal or metalloid to those atoms.", "The remaining notes are on the crystal's structure and ground state.", "In a crystal of molecules, the gap in r²SCAN+rVV10 was typically 35 to 45% narrower than by G₀W₀ in our tests."], "values": {"mean_charges_e": {"C": 0.04, "H": 0.06, "F": -0.69}, "charges_of_unlike_sites_e": {"C1": 0.01, "C2": 0.01, "C3": 0.01, "C4": 0.47, "C5": -0.04, "C6": 0.48, "C7": -0.04, "C8": -0.05, "C9": 0.04, "C10": -0.05, "C11": -0.01, "C12": -0.04, "C13": -0.05, "C14": -0.03, "C15": 0.0, "C16": -0.03, "C17": -0.01, "H1": 0.05, "H2": 0.09, "H3": 0.09, "H4": 0.04, "H5": 0.05, "H6": 0.04, "H7": 0.05, "H8": 0.07, "H9": 0.13, "H10": 0.05, "H11": 0.05}, "mean_basin_volumes_Å3": {"C": 10.7, "H": 6.6, "F": 16.1}}, "structure": {"cell": {"a": 7.927, "b": 8.148, "c": 10.697, "alpha": 67.91, "beta": 90.13, "gamma": 68.83}, "sites": [["C", "2i", 0.0025, 0.3072, 0.4709], ["C", "2i", 0.0531, 0.9314, 0.3363], ["C", "2i", 0.1178, 0.7489, 0.4437], ["C", "2i", 0.129, 0.9492, 0.6834], ["C", "2i", 0.1322, 0.2328, 0.998], ["C", "2i", 0.1837, 0.1814, 0.4974], ["C", "2i", 0.225, 0.2914, 0.0721], ["C", "2i", 0.2054, 0.189, 0.8908], ["C", "2i", 0.2536, 0.0007, 0.6036], ["C", "2i", 0.3083, 0.6561, 0.2261], ["C", "2i", 0.3128, 0.6195, 0.4698], ["C", "2i", 0.3685, 0.7059, 0.1053], ["C", "2i", 0.3888, 0.3078, 0.0379], ["C", "2i", 0.3674, 0.2082, 0.8553], ["C", "2i", 0.4063, 0.5871, 0.3636], ["C", "2i", 0.4077, 0.5326, 0.6023], ["C", "2i", 0.4602, 0.2715, 0.9269], ["H", "2i", 0.0048, 0.2191, 0.0247], ["H", "2i", 0.0436, 0.5529, 0.6138], ["H", "2i", 0.1438, 0.9809, 0.2705], ["H", "2i", 0.1369, 0.1371, 0.8357], ["H", "2i", 0.1697, 0.325, 0.1563], ["H", "2i", 0.1702, 0.6589, 0.223], ["H", "2i", 0.2787, 0.7314, 0.0172], ["H", "2i", 0.3362, 0.5648, 0.6816], ["H", "2i", 0.3958, 0.9044, 0.621], ["H", "2i", 0.4245, 0.1706, 0.7732], ["H", "2i", 0.4619, 0.3524, 0.0962], ["F", "2i", 0.1889, 0.7719, 0.7862], ["F", "2i", 0.299, 0.2365, 0.4147]], "relaxed_in": "r²SCAN+rVV10", "starting_structure": "a measured one from the Crystallography Open Database"}, "ground_state": {"method": "r²SCAN+rVV10", "program": "our DFT code", "energy_above_hull_meV_per_atom": 216, "magnetic_order": "none"}, "notes_on_the_results": {"notes": ["The basins leave out 3% of the cell, where the density is under 0.001 electrons per bohr³.", "The remaining notes are on the crystal's structure and ground state.", "Its volume ends 7% smaller and its cell's b ends 7% shorter than in the measured structure from which it began. The calculation leaves out thermal and zero-point expansion."]}, "run_times": {"this_property": ["Our DFT code, r²SCAN+rVV10 single point with Bader charges (60 atoms, 80 k-points): 44 s on 16 vCPUs (AMD EPYC)."]}}